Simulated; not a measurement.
{"formula": "HgC10N2H8Br2", "space_group": "Cmmm", "property": "lattice thermal conductivity", "of": {"temperature_K": 300}, "method": {"name": "harmonic phonons by finite displacements in r²SCAN+rVV10", "program": "Our DFT code for the forces and phonopy 4.13 for the interpolation, with our own scripts for the force constants and sums", "known_error": "In our tests of r²SCAN, 11 of 136 crystals with a measured structure had an imaginary mode, and in 7 crystals whose lowest mode was at 20i to 73i cm⁻¹, VASP's lay within 9 cm⁻¹ of it."}, "notes": ["Wavevectors q are in the reciprocal axes of the conventional cell.", "The values leave out spin–orbit coupling.", "The remaining notes are on the crystal's structure and ground state.", "The gap in r²SCAN+rVV10 is typically 20 to 30% too narrow, by our tests."], "caution": "Some of these results are doubtful; see the notes after them.", "values": {"conductivity_W_per_m_K": null}, "structure": {"cell": {"a": 11.62, "b": 12.635, "c": 3.869}, "sites": [["N", "4g", 0.1966, 0, 0], ["H", "8p", 0.0846, 0.3289, 0], ["H", "8p", 0.203, 0.1625, 0], ["Hg", "2a", 0, 0, 0], ["C", "4g", 0.4364, 0, 0], ["C", "8p", 0.1263, 0.4055, 0], ["C", "8p", 0.2452, 0.4088, 0], ["Br", "4j", 0, 0.1703, 0.5]], "relaxed_in": "r²SCAN+rVV10", "starting_structure": "a measured one from the Crystallography Open Database"}, "ground_state": {"method": "r²SCAN+rVV10", "program": "our DFT code", "energy_above_hull_meV_per_atom": 251, "magnetic_order": "none"}, "notes_on_the_results": {"notes": ["No conductivity was calculated, since the Boltzmann equation needs every phonon to be real.", "There are imaginary modes at 6 of the 6 wavevectors that were calculated. The lowest calculated mode is 83i cm⁻¹ at the zone-boundary point q = (1, 0, 0). It has 75% of its kinetic energy on C and 25% on H, and moves the atoms mostly along c. H moves furthest. So the crystal would distort at 0 K, unless zero-point motion prevents it. Heat can make such a structure stable, which harmonic phonons can't show."]}, "run_times": {"this_property": ["Our DFT code, r²SCAN+rVV10 single point, 108 runs: from 5 s (23 atoms, 96 k-points) to 44 s (46 atoms, 48 k-points) on 16 vCPUs, summing to 40 min.", "Our DFT code, r²SCAN DFPT permittivity and Born charges with their ground state (23 atoms, 64 k-points, further k-points of its own for the field's response): 20 s on 16 vCPUs (AMD EPYC).", "phonopy, phonon spectrum and thermal properties from given force constants (23 atoms): 11 s on 4 vCPUs (Intel Xeon).", "phonopy, phonon density of states from given force constants (23 atoms): 4 s on 4 vCPUs (Intel Xeon).", "Together these used 11 vCPU-hours."]}}